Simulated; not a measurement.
{"title": "C₂H₄(g) → C₂H₄*, at a bare Si atom on otherwise H-covered 4H-SiC(0001)", "sort": "addition to dangling bonds", "process": "epitaxy on 4H-SiC from the vapour, or its doping, pretreatment or contamination", "equation": "C₂H₄(g) → C₂H₄*", "surface": "H-covered 4H-SiC(0001): the face that ends in Si. Each dangling bond bears H, except at the reacting site. The site is two neighbouring top atoms (Si and Si), of which the first bears nothing and the second H. The step takes place at the first of those two atoms. What it costs to uncover a site isn't counted. In the equation, * marks a group on the surface.", "molecules": ["ethylene"], "series": [{"series": "addition to dangling bonds, as the reaction changes (crystal: 4H-SiC; face: (0001); cover of the other sites: H; other atom's group: H; at a bare Si atom)", "what_changes": "the reaction", "here": "C₂H₄(g) → C₂H₄*"}, {"series": "addition to dangling bonds, as the face changes (reaction: C₂H₄(g) → C₂H₄*; crystal: 4H-SiC; cover of the other sites: H; other atom's group: H)", "what_changes": "the face", "here": "(0001), at a bare Si atom"}], "method": {"slab": "The slab has 8 atomic layers, and was built at the bulk's r²SCAN+rVV10 lattice constants. Its lowest two layers are held, as is the underside's ending of H. The top's reconstruction and cover were chosen, and weren't tested against others. For this record DFT relaxed all but the 36 held atoms of the slab's 119 (Si₄₈C₄₈H₂₃), in a periodic cell of 10.65 by 10.65 Å at 120° (0.98 nm²) that is 25 Å high.", "dft": "Plane-wave PAW DFT in our DFT code, with a cutoff of 510 eV (around which the plane waves fade out), a 2×2 mesh of k-points shifted from Γ by 0.5 and 0.5 of a step, Gaussian smearing of 0.02 eV and a dipole correction. Each gas is one molecule in a box, at the same cutoff. Structures were converged on r²SCAN+rVV10's own forces, to 0.03 eV/Å unless a doubt says otherwise, by our optimiser, in which a learned potential only chooses the next point. Each energy is then a single point with a search for lower electronic states, magnetic ones included. The values in HSE06-D3(BJ), rev-vdW-DF2, RPBE and ωB97M-V are such single points on r²SCAN+rVV10's structures, and not those methods' own minima or saddles. RPBE has no dispersion term, so can put a state that dispersion binds, as it does a large adsorbed molecule, far too high.", "search": "Paths were searched with the potential PET-MAD (PET-MAD-S 1.6, learned from r²SCAN without spin), with D3(BJ) added. From 1 choice of reacting atoms it relaxed 80 poses with the bonds half made, tried to climb from 7 of them to saddles, and drove the bonds from 10 other starts, and found 10 paths, repeats included. One of the lowest paths was then tried in DFT. A lower path, or another reaction altogether, may exist. Any barrier between the gas and the path's start wasn't searched for in DFT.", "clusters": "A value “on a cluster” is the slab's in ωB97M-V, plus the named method's less ωB97M-V's on C5H13Si, which is cut from each structure around the reacting atoms, with H on its 9 cut bonds. A gas is its own cluster. Those runs are our DFT code's, all-electron and scalar-relativistic, with the functionals in x2c-TZVPPall with added diffuse functions, and with no counterpoise correction. CCSD(T) is on restricted Hartree–Fock orbitals, with a frozen core and frozen natural orbitals, in x2c-TZVPPall, and MP2 adds the step to x2c-QZVPPall with diffuse functions, without extrapolating. Whatever the cluster leaves out, such as most of a molecule's binding by dispersion, stays the hybrid's. As a test of the cut, the change from r²SCAN+rVV10 to ωB97M-V in the reaction energy differs by 0.08 eV between cluster and slab, or 7% of that value.", "zero_point_terms": "They are harmonic, from the vibrations of 13 atoms at and around the reacting bonds, with all the others held. Each is for r²SCAN+rVV10's own states, and needn't suit a method whose value is between others."}, "known_errors": ["This sort of step missed our check against measurements. Against the measured activation energy of acetylene's sticking on Si(001), with zero-point terms added and the lowest of our mechanisms, r²SCAN+rVV10 was 0.50 eV too low (311% of its size). On the same structures the error was 0.48 eV (302%) in HSE06-D3(BJ), 0.41 eV (255%) in rev-vdW-DF2, 0.01 eV (6%) in RPBE. An apparent activation energy of sticking is only a rough measure of the saddle's energy from the gas.", "In 94 random steps of this kind, a second search with two to four times the tries found a path more than 0.1 eV lower, or one with no barrier, in 6, where barriers averaged 1.0 eV. Six slower ones hadn't ended, and neither search can find a mechanism that wasn't among its routes.", "On our structures, mostly of non-metals, VASP's single points repeated 133 of r²SCAN+rVV10's barriers to 0.008 eV on average (1% of their mean size), and 159 reaction energies to 0.012 eV (1%). A finer k-mesh moved such values by under 0.01 eV on average (under 1%), and by 0.17 eV at most.", "Energies are electronic ones, extrapolated to no smearing, with no zero-point, thermal or entropy terms and no spin–orbit coupling. They hold for this slab and coverage, and the slab's size wasn't varied for this case."], "reacting_bonds": {"site_and_mechanism": "one C atom bonds to the bare site", "bonds_to_form": ["C120–Si5"]}, "outcome": "No barrier was found along this path. DFT followed it downhill to the reacted state. It starts 0.19 eV below the reactants apart, with the gas's nearest atom 2.6 Å from one of the surface's. That took a rough scan of the bonds' lengths out of a shallow minimum, which rose by no more than 0.01 eV.", "values": [{"quantity": "barrier from the path's start to its end", "definition": "No saddle was found, in r²SCAN+rVV10. The other methods didn't test that.", "eV": {"r²SCAN+rVV10": 0.0}}, {"quantity": "adsorption energy", "definition": "The energy of the path's start less that of the reactants apart. It's negative where the gas binds, before it reacts. Only places near the reacting sites were searched.", "eV": {"r²SCAN+rVV10": -0.19, "CCSD(T) on a cluster": -0.21, "HSE06-D3(BJ)": -0.26, "rev-vdW-DF2": -0.2, "RPBE": 0.12, "ωB97M-V": -0.23}, "agreement": "The slab's 4 methods with dispersion agree on the sign, and span 0.07 eV, or 37% of r²SCAN+rVV10's value. RPBE, without dispersion, has the opposite sign to r²SCAN+rVV10.", "zero_point_term_to_add_eV": {"r²SCAN+rVV10": 0.03}}, {"quantity": "reaction energy", "definition": "The energy of the path's end less that of the reactants apart. It's negative where the step releases energy. The product is the minimum in which this path ends, and may not be the lowest.", "eV": {"r²SCAN+rVV10": -1.06, "CCSD(T) on a cluster": -0.98, "HSE06-D3(BJ)": -1.17, "rev-vdW-DF2": -0.83, "RPBE": -0.2, "ωB97M-V": -1.1}, "agreement": "The slab's 4 methods with dispersion agree on the sign, and span 0.34 eV, or 32% of r²SCAN+rVV10's value. RPBE, without dispersion, has the same sign as r²SCAN+rVV10.", "zero_point_term_to_add_eV": {"r²SCAN+rVV10": 0.02}}], "states": {"about": "All of these are r²SCAN+rVV10's, unless a key names another method. An atom's number is its place in the cell, and a bonded neighbour is any atom within about 1.3 times the sum of the covalent radii, which at a saddle can be a mere contact. Energies count from the surface before the step, with any arriving gas far away. Stiff vibrations are the harmonic ones above 1300 cm⁻¹, of the atoms around the reacting bonds alone. Atoms' moments are Hirshfeld's. A slab's gap and edges are those of the whole thin slab at its k-points, surface states and underside included, so they aren't the material's own. Those points omit Γ, so they can overstate even the slab's gap, and serve only to compare states. Where a molecule has no bound empty level, its LUMO is a state of its box. The dipole is the whole cell's, and is positive where its positive end is on top.", "in_order": [{"state": "the surface before the step", "is": "a minimum", "bonded_neighbours_Å": {"Si5": "C18 1.88, C19 1.88, C15 1.88"}, "bader_charges_e": {"Si5": 2.16}, "moments_muB": {"cell": 1.0, "Si5": 0.59}, "gap_eV": {"r²SCAN+rVV10": 1.76, "HSE06-D3(BJ)": 2.19}, "band_edges_from_the_vacuum_eV": {"r²SCAN+rVV10": {"highest_filled": -5.33, "lowest_empty": -3.57}, "HSE06-D3(BJ)": {"highest_filled": -5.57, "lowest_empty": -3.38}}, "dipole_e_Å": -1.0}, {"state": "the arriving gas", "is": "a molecule of C₂H₄", "stiff_vibrations_per_cm": [1384, 1472, 1683, 3119, 3139, 3196, 3226], "bonded_neighbours_Å": {"C120": "H122 1.08, H123 1.08, C121 1.32"}, "bader_charges_e": {"C120": -0.03}, "homo_lumo_gap_eV": {"r²SCAN+rVV10": 6.24, "HSE06-D3(BJ)": 7.1}}, {"state": "the path's start", "is": "a minimum", "energy_eV": -0.19, "lengths_Å": {"C120–Si5": 3.37}, "stiff_vibrations_per_cm": [1373, 1466, 1658, 3122, 3133, 3192, 3221], "bonded_neighbours_Å": {"Si5": "C18 1.88, C15 1.88, C19 1.88", "C120": "H123 1.08, H122 1.08, C121 1.33"}, "bader_charges_e": {"Si5": 2.18, "C120": -0.06, "sum over the atoms from the gas": -0.01}, "moments_muB": {"cell": 1.0, "Si5": 0.53}, "gap_eV": {"r²SCAN+rVV10": 1.59, "HSE06-D3(BJ)": 2.01}, "dipole_e_Å": -0.96}, {"state": "the path's end", "is": "a minimum", "energy_eV": -1.06, "lengths_Å": {"C120–Si5": 1.92}, "stiff_vibrations_per_cm": [1420, 1461, 3001, 3052, 3153, 3256], "bonded_neighbours_Å": {"Si5": "C18 1.89, C19 1.89, C15 1.89, C120 1.92", "C120": "H123 1.10, H122 1.10, C121 1.47, Si5 1.92"}, "bader_charges_e": {"Si5": 2.86, "C120": -0.69, "sum over the atoms from the gas": -0.68}, "moments_muB": {"cell": 1.0, "C121": 0.67}, "gap_eV": {"r²SCAN+rVV10": 1.87, "HSE06-D3(BJ)": 2.51}, "dipole_e_Å": -0.92}]}, "structures": {"about": "Positions in Å of the reacting groups and the atoms that hold them, with the vacuum along +z. The slab is periodic in its plane, so two bonded atoms may be printed a cell apart. The minima and saddles are r²SCAN+rVV10's.", "the path's start": "Si5 1.77 3.07 15.22; C15 0.88 1.53 14.62; C18 3.56 3.08 14.63; C19 0.88 4.62 14.62; C120 1.70 3.05 18.59; C121 2.88 3.42 19.07; H122 0.90 3.76 18.42; H123 1.46 2.01 18.41; H124 3.11 4.46 19.27; H125 3.67 2.70 19.25", "the path's end": "Si5 1.77 3.07 15.31; C15 0.89 1.54 14.64; C18 3.55 3.08 14.66; C19 0.89 4.61 14.65; C120 1.66 2.98 17.22; C121 2.65 3.69 18.05; H122 0.65 3.31 17.44; H123 1.68 1.90 17.44; H124 2.49 4.71 18.35; H125 3.56 3.20 18.36"}, "run_times": ["relaxations with the learned potential PET-MAD and D3(BJ) (119 atoms): 28 s on 8 vCPUs (Intel Xeon).", "search for the step's paths with the learned potential PET-MAD and D3(BJ) (125 atoms): 353 s on 16 vCPUs (Intel Xeon).", "r²SCAN+rVV10 relaxation in our DFT code, with the learned potential PET-MAD choosing the steps (119 atoms): 117 s on 16 vCPUs (AMD EPYC).", "r²SCAN+rVV10 single point in our DFT code, with a search for lower electronic states, 3 runs (119 to 125 atoms): 60 to 119 s each on 16 vCPUs (AMD EPYC).", "r²SCAN+rVV10 relaxation of a molecule in our DFT code, with the learned potential PET-MAD choosing the steps (6 atoms): 15 s on 8 vCPUs (AMD EPYC).", "r²SCAN+rVV10 single point of a molecule in our DFT code, with a search for lower electronic states (6 atoms): 28 s on 8 vCPUs (AMD EPYC).", "r²SCAN+rVV10 search for saddles and their ends in our DFT code, with the learned potential PET-MAD choosing the steps (125 atoms): 547 s on 16 vCPUs (AMD EPYC).", "rev-vdW-DF2 single point of a molecule in our DFT code, with a search for lower electronic states (6 atoms): 9 s on 8 vCPUs (AMD EPYC).", "RPBE single point of a molecule in our DFT code, with a search for lower electronic states (6 atoms): 5 s on 8 vCPUs (AMD EPYC).", "HSE06-D3(BJ) single point of a molecule in our DFT code, with a search for lower electronic states (6 atoms): 13 s on 8 vCPUs (AMD EPYC).", "ωB97M-V single point of a molecule in our DFT code, with a search for lower electronic states (6 atoms): 30 s on 8 vCPUs (AMD EPYC).", "rev-vdW-DF2 single point in our DFT code, with a search for lower electronic states (119 atoms): 53 s on 16 vCPUs (AMD EPYC).", "RPBE single point in our DFT code, with a search for lower electronic states (119 atoms): 67 s on 16 vCPUs (AMD EPYC).", "HSE06-D3(BJ) single point in our DFT code, with a search for lower electronic states (119 atoms): 13 s on one H200.", "ωB97M-V single point in our DFT code, with a search for lower electronic states (119 atoms): 38 s on one H200.", "rev-vdW-DF2 single points on 2 structures in our DFT code, with a search for lower electronic states (125 atoms): 107 s on 16 vCPUs (AMD EPYC).", "RPBE single points on 2 structures in our DFT code, with a search for lower electronic states (125 atoms): 125 s on 16 vCPUs (AMD EPYC).", "HSE06-D3(BJ) single points on 2 structures in our DFT code, with a search for lower electronic states (125 atoms): 31 s on one H200.", "ωB97M-V single points on 2 structures in our DFT code, with a search for lower electronic states (125 atoms): 72 s on one H200.", "r²SCAN+rVV10 force constants by finite differences in our DFT code, 3 runs (119 to 125 atoms): 591 to 1,625 s each on 16 vCPUs (AMD EPYC, Intel Xeon).", "r²SCAN+rVV10 force constants by finite differences in our DFT code (6 atoms): 66 s on 8 vCPUs (AMD EPYC).", "single points of a molecule or a capped cluster in HSE06-D3(BJ), ωB97M-V, r²SCAN+rVV10, in a triple-zeta basis, in our DFT code, 4 runs (6 to 19 atoms): 3 to 38 s each on 8 vCPUs (AMD EPYC, Intel Xeon).", "CCSD(T) of a molecule or a capped cluster in a triple-zeta basis, with MP2 in a quadruple-zeta one, in our DFT code, 2 runs (6 to 13 atoms): 5 to 184 s each on 8 vCPUs (AMD EPYC, Intel Xeon).", "CCSD(T) of a molecule or a capped cluster in a triple-zeta basis, with MP2 in a quadruple-zeta one, in our DFT code, 2 runs (19 atoms): 132 to 157 s each on 16 vCPUs (AMD EPYC)."]}